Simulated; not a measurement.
{"formula": "HfZrON2", "space_group": "I4mm", "property": "elastic stiffness", "method": {"name": "r²SCAN, from the stresses under strains of about 1% with the atoms relaxed, at 0 K", "program": "dft", "known_error": "In our tests of r²SCAN on semiconductors and insulators without moments, the bulk modulus was typically 6% from the measured one (167 crystals), and the shear modulus 4%, mostly too high (57)."}, "notes": ["The constants are the independent ones, in Voigt's notation, with x along a and y in the plane of a and b.", "The first three moduli are a polycrystal's, as Hill's means of Reuss's and Voigt's bounds, and they give the sound speeds and the Debye temperature. The hydrostatic bulk modulus is a single crystal's, in the limit of zero pressure. The minimum conductivity is Cahill's estimate of what vibrations alone would carry in the same solid fully disordered, at high temperature, and isn't the crystal's.", "An elastically stable crystal can still have unstable vibrations.", "The values leave out spin–orbit coupling.", "The remaining notes are on the crystal's structure and ground state.", "The gap in r²SCAN is typically 20 to 30% too narrow, by our tests."], "caution": "Some of these results are doubtful; see the notes after them.", "structure": {"cell": {"a": 4.001, "c": 10.955}, "sites": [["Hf", "2a", 0, 0, 0], ["Zr", "2a", 0, 0, 0.3565], ["O", "2a", 0, 0, 0.1773], ["N", "4b", 0, 0.5, 0.4302]], "relaxed_in": "r²SCAN", "starting_structure": "a calculated one from the Open Quantum Materials Database"}, "values": {"bulk_modulus_GPa": 162, "shear_modulus_GPa": 42.9, "young_modulus_GPa": 118, "poisson_ratio": 0.38, "elastically_stable": true, "elastic_constants_GPa": {"C11": 201, "C12": 139, "C13": 129, "C33": 277, "C44": 20.2, "C66": 133}, "density_g_per_cm3": 5.94, "hydrostatic_bulk_modulus_GPa": 161, "bulk_modulus_bounds_GPa": [161, 163], "shear_modulus_bounds_GPa": [32.2, 53.5], "universal_anisotropy_index": 3.3, "bulk_over_shear_modulus": 3.79, "young_moduli_along_x_y_z_GPa": [96.3, 96.3, 180], "linear_compressibilities_along_x_y_z_per_TPa": [2.43, 2.43, 1.36], "longitudinal_sound_speed_km_per_s": 6.08, "transverse_sound_speed_km_per_s": 2.69, "mean_sound_speed_km_per_s": 3.03, "debye_temperature_K": 347, "minimum_lattice_thermal_conductivity_W_per_m_K": 0.94}, "ground_state": {"method": "r²SCAN", "program": "dft", "energy_above_hull_meV_per_atom": 50, "magnetic_order": "none"}, "notes_on_the_results": {"notes": ["The crystal is so anisotropic that its polycrystal's shear modulus, and what follows from that, is only a rough guide.", "The remaining notes are on the crystal's structure and ground state.", "The crystal's relaxation began in space group Cm with 5 atoms in the primitive cell, and ended within 0.03 Å of the higher symmetry of space group I4mm."]}, "run_times": {"this_property": ["r²SCAN relaxation in a fixed cell for the elastic constants, 5 runs (5 atoms, 200 k-points): from 7 s (1 step) to 23 s (4 steps) on 4 vCPUs (AMD EPYC), summing to 88 s."]}}